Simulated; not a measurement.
{"step": "Ni(CH2CHCH2)2* → Ni(CH2CHCH2)(CH2CHCH)* + H*", "covered_by": "Ni*, 24 in the cell, or 22.9 a nm²", "face": "δ-Ni₂Si(100)", "about": "Part of a network of reactions for the thermal atomic layer deposition of Ni2Si on itself. The slab was cut from the crystal at rev-vdW-DF2's lattice (a = 5.016, b = 3.715, c = 7.040 Å), and is 6.9 Å thick, with its lowest 44% of atoms held and Ni outermost. In rev-vdW-DF2 it had the lowest surface energy, by only 1 to 3%, of 57 endings of 9 low-index faces that aren't polar, each in its smallest cell, at chemical potentials midway between those of the film's equilibria with its two neighbouring solids. In rev-vdW-DF2's tests of this slab with Cl, CO and an adatom, a finer k-mesh than the energies' moved an energy of adsorption by up to 0.007 eV (0.5%), a wider cell (where the site was the same) by 0.009 eV (0.7%), and more held layers by 0.07 eV (5.0%), where the percentages are of those energies' mean size. The film is taken to be this form of the crystal, though it may grow in another, or be amorphous.", "method": "Plane-wave PAW DFT in our DFT code. rev-vdW-DF2 made the structures and vibrations, from starts that learned potentials proposed, and r²SCAN+rVV10, optB88-vdW and RPBE are single points on those structures. optB88-vdW is close kin to rev-vdW-DF2, so their agreement shows little. RPBE has no dispersion, so it binds large fragments too weakly, to the slab and to each other. A star marks what is adsorbed. Energies are electronic, with no zero-point energy unless they say so. PET-MAD ran with D3 dispersion. The slab is Ni48Si24, with its lowest 32 atoms held, in a cell of 1.05 nm² by 25 Å, with a dipole correction. Its k-mesh is 2×2 shifted for structures and 3×3 for energies, which are extrapolated from a Gaussian smearing of 0.2 eV. Each energy had a search for lower electronic states. rev-vdW-DF2's also tested for a magnet, and the other methods have spin only where it found one. In a bond or a structure the slab's atoms are marked (s) and the layer's (l), and z is from the slab's highest atom under the layer alone. Atoms count as bonded within 1.22 times the sum of their covalent radii plus 0.1 Å, and hollows of different stacking aren't told apart. Wavenumbers are with the slab held still, so by the reduced mass the stretch of a bond to one of its atoms is too low, by up to about half where that atom is much the lighter. The layer is held still too, so the stretch of a heavy atom's bond to one of its light atoms can be several times too low. The layer serves as the surface. Its atoms stay near their places in the lowest arrangement found in which all touch the slab, and none of the slab's moves by over about 1.8 Å. Each energy is taken against that layer alone. Whatever the equation names is added to the whole layer. Whether such a layer would form, or last at a process's temperature, isn't tested here. Each reactant and product is at its lowest found, in a cell of its own with the whole layer.", "the_layer_alone_in_rev-vdW-DF2": {"copies_by_their_bonds": {"Ni to 1 Ni": 8, "Ni to 3 Ni and 2 Si": 4, "Ni to 3 Ni": 4, "Ni to 1 Ni and 1 Si": 4, "Ni to 4 Ni and 1 Si": 4}, "contacts_of_bonding_length_between_copies": {"Ni–Ni": 72}}, "search": "The learned potential PET-MAD began 18 scans and 40 guesses with the bonds half made, and refined the lowest. DFT tried 1 of its lowest paths, and a lower one may exist. Moves between sites are taken to be faster than the step.", "known_errors": ["Against 15 barriers of small molecules on Ru, Rh, Ir and NiAl, derived from measurements (three are those of functionals that match molecular beams, one of them RPBE), the mean absolute error was 0.41 eV (46% of the mean size) in rev-vdW-DF2, 0.50 (55%) in r²SCAN+rVV10, 0.35 (39%) in optB88-vdW and 0.16 (18%) in RPBE. On average rev-vdW-DF2 put the 7 from the gas 0.56 eV (77%) too low, the 5 splittings on the surface 0.29 eV (31%) too low and the 3 recombinations 0.28 eV (22%) too high. In rev-vdW-DF2, 29 differences between them of over 0.2 eV (0.87 on average) were 58% off, and 86% had the right sign. So rev-vdW-DF2 missed our pass mark (0.2 eV and 25%, with differences under 50% off and 85% right in sign). RPBE met it. Trends between faces are barely tested. No measured case had a halogen, a precursor or a large ligand, or was on Mo or a silicide.", "In all 26 whole reactions that were checked against tabulated enthalpies (of metal halides, carbonyls and RuO₄), all four methods put the way from the gaseous precursor to the film too far uphill, by a mean 1.6 to 1.9 eV a molecule (47% to 57% of the mean size). Their spread doesn't show this error, and how it's shared among the steps is unknown.", "That check is of clean faces. Among spectators only two values were checked, water's binding among O on Ru and CO's barrier to burning among O on Rh (with 0.44 of a layer, against the measured 0.5), and the mean absolute error was 0.18 eV (20% of the mean size) in rev-vdW-DF2, 0.33 (37%) in r²SCAN+rVV10, 0.18 (21%) in optB88-vdW and 0.27 (30%) in RPBE. These are too few for a pass.", "A lower arrangement may exist. A fragment that is no step's reactant has seldom had such a start.", "Of 161 random states and tops on covered faces, a search twice as long from another seed found one lower by over 0.1 eV for 29 (18%), by 1.12 eV at most, and only a higher one for 25. It found one for 1 of the 2 that had none.", "In 14 random cases with no spin in the narrower cells, VASP's r²SCAN+rVV10 gave the saddles' heights over their two ends within 0.008 eV of this program's on average (1.0% of their mean size), and 0.04 eV at worst."], "outcome": "The top is a saddle that was converged on DFT's forces, with a negative curvature along its mode. DFT relaxations from its two sides gave the structures before and after it. Those could stop at 0.05 eV/Å, so either may be a shelf and no true minimum.", "top_above_the_reactants_eV": {"covered": {"rev-vdW-DF2": 0.4, "r²SCAN+rVV10": 0.42, "optB88-vdW": 0.55, "RPBE": 0.7, "range": "0.30 eV, 58% of their mean size (0.15 eV without RPBE)"}, "clean": {"rev-vdW-DF2": 0.75, "r²SCAN+rVV10": 0.75, "optB88-vdW": 0.83, "RPBE": 0.82}}, "top_above_the_free_molecule_eV": {"covered": {"rev-vdW-DF2": -3.23, "r²SCAN+rVV10": -3.35, "optB88-vdW": -3.08, "RPBE": -1.12, "range": "2.23 eV, 83% of their mean size (0.27 eV without RPBE)", "signs": "agree"}, "clean": {"rev-vdW-DF2": -2.29, "r²SCAN+rVV10": -2.61, "optB88-vdW": -2.1, "RPBE": -0.55}}, "rise_of_the_top_from_the_clean_face_eV": {"rev-vdW-DF2": -0.94, "r²SCAN+rVV10": -0.74, "optB88-vdW": -0.98, "RPBE": -0.57, "range": "0.41 eV, 51% of their mean size (0.24 eV without RPBE)", "signs": "agree"}, "rates": {"about": "By transition-state theory, at kT/h over the highest in free energy of the top and the two sides, with no tunnelling, diffusion or count of equivalent paths. Where two fragments meet, a constant is per site, and is to be multiplied by both coverages. The adsorbate's atoms vibrate harmonically on a rigid slab, with imaginary modes and those under 50 cm⁻¹ raised to that, which understates the entropy of what is loosely bound. They leave out the layer's own vibrations and the entropy of its arrangements. The products apart have no energy here, so no rise to them is counted.", "°C": [200, 300, 400], "forward": {"rev-vdW-DF2_zero_point_change_to_the_top_eV": -0.18, "rev-vdW-DF2_prefactor_over_the_top_at_300_°C_per_s": "2.7e+12", "log10_rate_constant_per_s": {"rev-vdW-DF2": [10.1, 10.5, 10.8], "r²SCAN+rVV10": [9.9, 10.4, 10.7], "optB88-vdW": [8.4, 9.2, 9.7], "RPBE": [6.9, 7.9, 8.6], "range": [3.2, 2.6, 2.2], "range_without_RPBE": [1.7, 1.3, 1.1]}}, "from_the_gas": {"about": "Of an ideal gas that is trapped at every collision, and then either leaves or takes this step, on 15 sites a nm².", "collisions_per_site_and_s_at_10_Pa": [6800.0, 6200.0, 5700.0], "log10_chance_per_collision": {"rev-vdW-DF2": [0.0, 0.0, 0.0], "r²SCAN+rVV10": [0.0, 0.0, 0.0], "optB88-vdW": [0.0, 0.0, 0.0], "RPBE": [0.0, 0.0, 0.0], "range": [0.0, 0.0, 0.0], "range_without_RPBE": [0.0, 0.0, 0.0]}}}, "in_rev-vdW-DF2": {"apart": {"Ni(CH2CHCH2)2*": "Ni to 6 Ni; C to 1 Ni (×5); C to 2 Ni", "H*": "H to 3 Ni"}, "along_the_path": {"before": {"eV_against_the_top_on_the_structures_mesh": -0.39, "parting_C10–H11_Å": 1.17, "bonded": "Ni to 6 Ni; C to 1 Ni (×3); C to 2 Ni (×2); H to 1 Ni (×2)"}, "top": {"eV_against_the_top_on_the_structures_mesh": 0.0, "parting_C10–H11_Å": 1.79, "bonded": "Ni to 6 Ni; C to 1 Ni (×3); C to 2 Ni (×2); H to 1 Ni (×2)"}, "after": {"eV_against_the_top_on_the_structures_mesh": -0.51, "parting_C10–H11_Å": 3.05, "bonded": "Ni to 6 Ni; C to 1 Ni (×3); C to 2 Ni (×2); H to 3 Ni; H to 1 Ni"}}, "at_the_top": {"bonds_to_the_slab_Å": {"Ni1–Ni(l)": [2.4, 2.4, 2.42, 2.44, 2.44, 2.69], "C2–Ni(l)": [2.03], "C5–Ni(l)": [2.07], "C7–Ni(l)": [1.99], "C10–Ni(l)": [1.92, 1.95], "H11–Ni(l)": [1.49], "C15–Ni(l)": [2.04, 2.04], "H17–Ni(l)": [1.7]}, "own_bonds_Å": {"Ni1–C2": 2.24, "C2–C5": 1.47, "C5–C7": 1.42, "Ni1–C13": 2.04, "C10–C13": 1.45, "C13–C15": 1.48, "C15–H17": 1.17}, "bader_charge_e": -0.65, "bader_charges_e": {"Ni1": 0.22, "C2": -0.21, "C5": -0.09, "C7": -0.13, "C10": -0.25, "C13": -0.1, "C15": -0.23}, "work_function_eV": {"the_layer_alone": 4.95, "with_it": 4.26}, "moment_of_the_cell_μB": {"the_layer_alone": 10.81, "with_it": 7.44}, "wavenumbers_cm-1": "585i 75 95 119 137 161 174 195 250 310 320 354 364 373 403 426 435 502 541 641 673 677 751 838 863 890 899 915 975 986 1018 1123 1167 1171 1210 1222 1304 1345 1366 1376 1447 1865 2242 2780 2923 2944 2959 2999 3009 3030 3094", "structure_Å": "Ni1 0.00 0.00 2.94; C2 1.89 -0.20 4.13; H3 1.16 0.56 4.50; H4 1.75 -1.17 4.63; C5 3.27 0.29 4.21; H6 4.03 -0.48 4.40; C7 3.67 1.64 4.32; H8 2.91 2.42 4.45; H9 4.66 1.88 4.71; C10 -2.49 -0.66 3.58; H11 -3.77 -1.89 3.78; H12 -2.91 0.11 4.25; C13 -1.23 -1.19 4.05; H14 -0.89 -0.79 5.03; C15 -0.67 -2.52 3.72; H16 0.17 -2.80 4.39; H17 -1.50 -3.33 3.89; Ni(l) -0.02 -0.10 0.50; Ni(l) 1.58 1.50 1.36; Ni(l) 2.18 -0.66 2.17; Ni(l) -0.63 2.04 1.75; Ni(l) 0.42 -2.20 2.02; Ni(l) -2.16 0.33 1.92; Ni(l) 3.80 1.15 2.40; Ni(l) -3.76 -1.42 2.37; Ni(l) -1.21 -3.90 2.31"}}, "doubts": ["Some of these results are doubtful; see the notes after them."], "notes_on_the_results": {"doubts": ["Ni(CH2CHCH2)2* has a moment in r²SCAN+rVV10 that differs from rev-vdW-DF2's by over 2 μB, so that energy may include the slab's own magnetism.", "In rev-vdW-DF2 2 of 6 starts of Ni(CH2CHCH2)2* didn't stay as they were. The lowest of those became Ni(CH2CHCH2)* + CH2CHCH2*, 0.10 eV below the given state, which may be short-lived.", "H* has a moment in r²SCAN+rVV10 that differs from rev-vdW-DF2's by over 2 μB, so that energy may include the slab's own magnetism.", "The top has a moment in r²SCAN+rVV10 that differs from rev-vdW-DF2's by over 2 μB, so that energy may include the slab's own magnetism.", "The top had the program's warning on its electronic state: unconfirmed state.", "The layer alone has a moment in r²SCAN+rVV10 that differs from rev-vdW-DF2's by over 2 μB, so that energy may include the slab's own magnetism."]}, "run_times": ["a search for a fragment's layers with the learned potential PET-MAD (97 atoms): 2,556 s on 16 vCPUs (AMD EPYC).", "anneals by molecular dynamics, and relaxations with a learned potential, and not DFT (96 atoms): 114 s on one shared H100.", "relaxations with a learned potential, and not DFT (96 atoms): 1 s on one shared H100.", "rev-vdW-DF2 relaxation of a slab in our DFT code, 5 runs (96 atoms): 193 to 462 s each on 16 vCPUs (AMD EPYC).", "rev-vdW-DF2 single point on a slab in our DFT code, with a search for lower electronic states, 3 runs (96 atoms): 377 to 910 s each on 16 vCPUs (AMD EPYC, Intel Xeon).", "a search for a fragment's poses with the learned potential PET-MAD (113 atoms): 1,697 s on 16 vCPUs (AMD EPYC).", "a search for a step's saddles with the learned potential PET-MAD (113 atoms): 1,459 s on 16 vCPUs (AMD EPYC).", "rev-vdW-DF2 search for a saddle and its ends in our DFT code, with the learned potential PET-MAD choosing the steps (113 atoms): 1,140 s on 16 vCPUs (AMD EPYC).", "r²SCAN+rVV10 single point on a slab in our DFT code, with a search for lower electronic states (96 atoms): 1,243 s on 16 vCPUs (Intel Xeon).", "optB88-vdW single point on a slab in our DFT code, with a search for lower electronic states (96 atoms): 943 s on 16 vCPUs (Intel Xeon).", "RPBE single point on a slab in our DFT code, with a search for lower electronic states (96 atoms): 274 s on 16 vCPUs (AMD EPYC).", "rev-vdW-DF2 single point on a slab in our DFT code, with a search for lower electronic states (113 atoms): 510 s on 32 vCPUs (AMD EPYC).", "r²SCAN+rVV10 single point on a slab in our DFT code, with a search for lower electronic states (113 atoms): 830 s on 32 vCPUs (AMD EPYC).", "optB88-vdW single point on a slab in our DFT code, with a search for lower electronic states (113 atoms): 202 s on 32 vCPUs (AMD EPYC).", "RPBE single point on a slab in our DFT code, with a search for lower electronic states (113 atoms): 133 s on 32 vCPUs (AMD EPYC).", "rev-vdW-DF2 force constants of an adsorbate by finite differences in our DFT code, 3 runs (113 atoms): 1,265 to 3,626 s each on 16 vCPUs (AMD EPYC, Intel Xeon)."]}